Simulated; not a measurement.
{"formula": "KEr2CuS4", "space_group": "Cmcm", "property": "refractive index and optical absorption", "method": {"name": "r²SCAN by independent particles, moved to HSE06's gap, without excitons, local fields, phonons or spin–orbit coupling", "program": "our DFT code", "known_error": "We have no test with 4f electrons held in the core, and in our tests on 54 other crystals with direct gaps over 1.2 eV, it missed the refractive index measured below the gap by 3% on average."}, "notes": ["The 4f electrons of Er are held in the core, so every transition from or to them is missing, and the real crystal can absorb light below these onsets.", "The onsets share the error of HSE06's gap. In our tests on 80 compounds of Cu or Ag, HSE06 missed the measured gap by 0.35 eV on average, and was usually too narrow.", "Coordinates of k are in the reciprocal axes of the conventional cell.", "The remaining notes are on the crystal's structure and ground state.", "Er is calculated as trivalent, with its 4f electrons held in the core, so their moment and levels are left out. Its PAW file is pslibrary's, regenerated with an added f projector that was set by agreement with VASP.", "r²SCAN puts Cu's and Ag's filled d levels too high, so such a compound's gap is typically 0.6 to 1.1 eV too narrow, and can close."], "structure": {"cell": {"a": 3.913, "b": 13.337, "c": 13.588}, "sites": [["K", "4c", 0, 0.1095, 0.25], ["Er", "8f", 0, 0.3657, 0.0631], ["Cu", "4c", 0, 0.8365, 0.25], ["S", "4a", 0, 0, 0], ["S", "4c", 0, 0.4307, 0.25], ["S", "8f", 0, 0.263, 0.6103]], "relaxed_in": "r²SCAN", "starting_structure": "a calculated one, made by putting other elements into a structure from the Materials Project or the Crystallography Open Database and relaxing it with the learned potential PET-OMat"}, "values": {"refractive_index_at_long_wavelengths": 2.36, "electronic_permittivity": 5.56, "refractive_index_at_589_nm": 2.5, "refractive_index_at_589_nm_by_polarisation": {"along a": 2.51, "along b": 2.43, "along c": 2.57}, "birefringence_at_long_wavelengths": 0.12, "birefringence_at_589_nm": 0.148, "abbe_number": null, "onset_of_direct_absorption_at_1_per_μm_eV": 2.36, "onset_above_band_gap_eV": 0.4, "onset_of_direct_absorption_at_10_per_μm_eV": 3.8, "direct_absorption_at_589_nm_per_μm": 0, "efficiency_of_an_ideal_solar_cell_0.5_μm_thick_by_direct_absorption_percent": 9.4}, "ground_state": {"method": "r²SCAN", "program": "our DFT code", "energy_above_hull_meV_per_atom": 0, "magnetic_order_without_4f_moments": "none"}, "notes_on_the_results": {"notes": ["Every transition is moved up by 0.78 eV, which makes the least direct gap 2.11 eV, as in HSE06. The band gap in HSE06 is 1.96 eV, and without phonons nothing is absorbed between the two.", "The transition across r²SCAN's least direct gap, at the zone-boundary point k = (0, 1, 0), is forbidden or nearly so: its Kane energy 2|p|²/m is under 0.01 eV. The first transition at that point whose mean Kane energy is 1 eV or more lies 1.65 eV higher.", "Some polarisation reaches 1 per μm at 2.32 eV, and at 2.73 eV all of them do, a spread of 0.40 eV. By axis, it is first reached at 2.45 eV along a, 2.32 eV along b and 2.73 eV along c. In between, the strongest absorption falls back to 1.4 per μm, at 2.62 eV.", "Up to 9 eV, the mean ε₂, smoothed by 0.1 eV, has peaks of 0.24 at 2.6 eV and 8.0 at 4.5 eV.", "The mean index rises by 0.1007 from 656 to 486 nm, for an Abbe number of 14.9, which doesn't count, since the crystal absorbs at or near those wavelengths.", "Sunlight (AM1.5G) offers 15.5 mA/cm² above the band gap of 1.96 eV, of which a film 500 nm thick on a mirror, with no reflection at its front, absorbs 6.3 by direct transitions. With only the radiative loss of a perfect absorber with that gap, a film's efficiency would be 9.4%."]}, "run_times": {"this_property": ["Our DFT code, HSE06 single point with band energies (16 atoms, 40 k-points, bands at 2 k-points): 4.9 min on 16 vCPUs (Intel Xeon).", "Our DFT code, r²SCAN single point with independent-particle optics (16 atoms, 48 k-points, 24-point k-mesh for the optics, 161 bands, k·p interpolation between the k-points): 3.0 min on 4 vCPUs (Intel Xeon).", "Our DFT code, r²SCAN single point with independent-particle optics (16 atoms, 48 k-points, 1 k-point for the optics, 44 empty bands): 48 s on 4 vCPUs (Intel Xeon).", "Together these used 94 vCPU-minutes."]}}